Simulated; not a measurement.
{"formula": "TiFeIrAl", "space_group": "F-43m", "property": "point defect", "of": {"defect": "Ti vacancy"}, "method": {"name": "DD-RSH-CAM supercell at one k-point, with the atoms held where r²SCAN left them after a search in PBEsol, and corrected for its size", "program": "VASP 6.6.1, with our DFT code for the band gap and the permittivities, and pydefect 0.10.1 for the correction"}, "notes": ["The remaining notes are on the crystal's structure and ground state.", "In an intermetallic compound, boride, carbide or silicide of a transition metal, the gap in r²SCAN can be too wide as well as too narrow."], "caution": "Some of these results are doubtful; see the notes after them.", "values": {"stable_charges": null, "transition_levels": null}, "structure": {"cell": {"a": 5.946}, "sites": [["Ti", "4a", 0, 0, 0], ["Fe", "4c", 0.25, 0.25, 0.25], ["Ir", "4d", 0.75, 0.75, 0.75], ["Al", "4b", 0.5, 0.5, 0.5]], "relaxed_in": "r²SCAN", "starting_structure": "a calculated one from the Open Quantum Materials Database"}, "ground_state": {"method": "r²SCAN", "program": "our DFT code", "energy_above_hull_meV_per_atom": 0, "magnetic_order": "none"}, "notes_on_the_results": {"notes": ["Charges from +2 to −4 were calculated, in a supercell of 64 atoms whose images lie 10.3 Å apart. There, at one mean-value k-point, away from Γ, VASP relaxed 20 defect structures with PBEsol, and then, with r²SCAN, the best at each charge that the defect held. A relaxation stops, often at its first step in the second functional, once it is predicted to gain under 4 meV more in the first or 8 meV in the second, and that gain is counted. One that runs out of steps may have up to 50 meV left. The size correction (after Kumagai and Oba) uses a static permittivity of 45.", "VASP then ran DD-RSH-CAM on six of the defect's structures and on the perfect cell, with the atoms held. Those are the states that were stable in r²SCAN or might become so, and the hybrid hasn't tested any other charge. The valence-band top is the perfect cell's highest level, moved by r²SCAN's step from its k-point to the true top, and the gap of 1.5 eV is DD-RSH-CAM's by our DFT code. These values leave out spin–orbit coupling, which narrows the ground state's gap by 0.02 eV. DD-RSH-CAM's share of exact exchange falls from 100% at short range to 4% at long range, which is the inverse of the crystal's electronic permittivity, and is half way between at 0.3 Å. Where a band edge is made of d levels whose shell isn't full, DD-RSH-CAM's gap can be far too wide: by 1 to 3 eV in the monoxides from MnO to NiO (Liu et al., 2020, J. Phys.: Condens. Matter 32, 015502). In our tests it is 0.7 eV too wide in TiO₂, whose shell is empty, and in LiCoO₂, whose cobalt has no moment, it is 6.5 eV where HSE06 gives 4.2.", "Its levels in DD-RSH-CAM aren't settled, since not every run finished soundly.", "Counting from the valence-band top, the study from r²SCAN's energies, in HSE06's gap of 1.6 eV, has (+1/−2) unsettled at 0.52 eV; (−2/−4) at 1.10 eV. That puts (−2/−4) 0.52 eV below HSE06's conduction-band bottom. Not all of that study's levels are settled.", "These further numbers aren't settled. By DD-RSH-CAM's own states, at +1, 0, −3 and −4, the charge is +1 throughout the gap. The energy of so spread a hole depends on the cell. At its one k-point, the perfect crystal's highest filled level lies 0.32 eV below the valence-band top, and the hole gains up to 0.08 eV by exchange with itself."], "on_the_method": {"known_error": "This sort of defect wasn't checked systematically, but donors' levels deeper than 0.1 eV were 0.4 eV from measured ones on average, and anion vacancies' 0.2 eV."}}, "run_times": {"this_property": ["Our DFT code, r²SCAN DFPT permittivity and Born charges with their ground state (4 atoms, 9×9×9 k-mesh, 14×14×14 k-mesh for the density and further k-points of its own for the field's response): 38 s on 4 vCPUs (AMD EPYC).", "Our DFT code, RPA@r²SCAN dielectric matrix at one q-point with its ground state (4 atoms, 2×2×2 k-mesh, 472 empty bands, 150 eV screening cutoff): 7 s on 4 vCPUs (Intel Xeon).", "Our DFT code, DD-RSH-CAM single point (4 atoms, 7×7×7 k-mesh): 38 s on 16 vCPUs (Intel Xeon).", "Our DFT code, DD-RSH-CAM's screened stand-in single point with band energies (4 atoms, 7×7×7 k-mesh, bands at 1 k-point): 40 s on 16 vCPUs (Intel Xeon).", "Our DFT code, r²SCAN single point (4 atoms, 6×6×6 k-mesh): 3 s on 4 vCPUs (AMD EPYC).", "Our DFT code, HSE06 single point with band energies (4 atoms, 7×7×7 k-mesh, bands at 1 k-point): 18 s on 16 vCPUs (Intel Xeon).", "Our DFT code, r²SCAN single point with band energies (4 atoms, 7×7×7 k-mesh, bands at 4 k-points): 3 s on 4 vCPUs (AMD EPYC).", "Our DFT code, r²SCAN DFPT Γ-point phonons, permittivity and Born charges with their ground state (4 atoms, 9×9×9 k-mesh, 14×14×14 k-mesh for the density and further k-points of its own for the field's response): 46 s on 4 vCPUs (AMD EPYC).", "pydefect, finite-size charge corrections, 26 runs: 1 to 3 s each on 4 vCPUs, summing to 52 s.", "Its runs, timed or not, include those on the perfect crystal, and the semilocal search for the defect's structures."]}}